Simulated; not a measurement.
{"formula": "Li4TcO4", "space_group": "P-1", "property": "effective masses", "method": {"name": "r²SCAN without spin–orbit coupling or phonons, as the bare bands' conductivity masses, averaged over each edge's carriers at 300 K", "program": "The DFT code and BoltzTraP2 26.3.1"}, "notes": ["A carrier's mass is the harmonic mean over directions.", "The distance to the next band is the least at one k-point, among the states within 0.1 eV of the edge.", "The moments are held in their order, which a real crystal may have lost at 300 K. Another order, even of nearly the same energy, can halve or double a heavy mass.", "Values are capped at 50 mₑ. A heavier mass is only rough, and the interpolation's noise can make it far too light.", "The remaining notes are on the crystal's structure and ground state.", "r²SCAN can choose the wrong magnetic order, or give one to a crystal that really has none."], "caution": "Some of these results are doubtful; see the notes after them.", "values": {"electron_mass_mₑ": 22, "electron_masses_by_direction_mₑ": {"at 12° from [1−11]": 16, "at 25° from [011]": 19, "at 16° from [11−1]": 39}, "electron_density_of_states_mass_mₑ": 15, "effective_density_of_conduction_states_at_300_K_per_cm3": 1.5e+21, "distance_to_the_next_conduction_band_of_its_spin_eV": 0.01, "hole_mass_mₑ": 49, "hole_masses_by_direction_mₑ": {"at 17° from [1−11]": 32, "at 17° from a": "over 50", "at 14° from [1−1−1]": "over 50"}, "hole_density_of_states_mass_mₑ": 17, "effective_density_of_valence_states_at_300_K_per_cm3": 1.8e+21, "distance_to_the_next_valence_band_of_its_spin_eV": 0.18}, "structure": {"cell": {"a": 5.249, "b": 5.707, "c": 6.243, "alpha": 76.81, "beta": 77.63, "gamma": 72.87}, "sites": [["Li", "2i", 0.0879, 0.1583, 0.3102], ["Li", "2i", 0.1096, 0.6514, 0.3167], ["Li", "2i", 0.3872, 0.931, 0.8976], ["Li", "2i", 0.3957, 0.4319, 0.8835], ["Tc", "2i", 0.4985, 0.2254, 0.4997], ["O", "2i", 0.2028, 0.0461, 0.6314], ["O", "2i", 0.2419, 0.5431, 0.6103], ["O", "2i", 0.3615, 0.3555, 0.2058], ["O", "2i", 0.3664, 0.8647, 0.2093]], "relaxed_in": "r²SCAN", "starting_structure": "a calculated one from the Alexandria database"}, "ground_state": {"method": "r²SCAN", "program": "dft", "energy_above_hull_meV_per_atom": 22, "magnetic_order": "antiferromagnetic"}, "notes_on_the_results": {"notes": ["Holes: 31.5 mₑ at 17° from [1−11], 59 at 17° from a and 77 at 14° from [1−1−1], with a harmonic mean of 48.7. Their density-of-states mass, with all bands and valleys, is 17.2 mₑ. At the edge's own wavevector, the next band of its spin lies 0.24 eV lower. Among the states within 0.1 eV of the edge, that vertical distance falls to about 0.18 eV.", "The gap of these bands, 1.82 eV, is well under HSE06's, 3.21, so their edges may be other states than the real ones, or have other shapes.", "The magnetic cell is twice as large as the crystal's primitive cell. That folds the bands, so the next band can be the same one, brought from another wavevector.", "The remaining notes are on the crystal's structure and ground state.", "The crystal's relaxation began in space group C2/m with 9 atoms in the primitive cell, and didn't keep that symmetry.", "Without a U, the gap in r²SCAN of a compound with moments on an open d shell can be several times too narrow."], "on_the_method": {"known_error": "We have no test on magnets or on bands as narrow as its electrons' and holes', whose masses depend strongly on the functional, and whose real carriers often hop as small polarons."}}, "run_times": {"this_property": ["r²SCAN single point with band energies, 6 runs (36 atoms, 120 k-points, spin-polarised): from 35 s (bands at 2 k-points) to 1.7 min (bands at 320 k-points) on 16 vCPUs, summing to 6.5 min.", "BoltzTraP2, band interpolation and Boltzmann transport (36 atoms, 20 bands, 238 irreducible k-points): 10 s on 4 vCPUs (Intel Xeon).", "Together these used 1.7 vCPU-hours."]}}